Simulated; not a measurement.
{"formula": "MgTa3Fe8", "space_group": "P3m1", "property": "magnetocrystalline anisotropy and orbital moments", "method": {"name": "r²SCAN with spin–orbit coupling, in the projected form, by second variation, summed by tetrahedra, without the spins' canting", "program": "dft", "known_error": "On 20 ferromagnetic metals in our tests, given their measured structures and orders, it had the measured easy direction for 16 and the anisotropy constant within a factor of two for 10, but another order can reverse its sign. r²SCAN has no unique form for spins that can tilt. On 60 random magnets with small cells, in the DFT code but with smearing, older PAW data and coarser k-meshes, the spin–orbit part in its multicollinear form, which we trust less, differed from the projected form's by a median of 21%, and had the other sign for 6."}, "notes": ["The anisotropy field is 2K/M, the magnetic hardness is √(K/μ₀M²), and the bound on the energy product is for a coercivity as large as that field.", "With so heavy an element, second variation can be a third off a self-consistent result.", "The anisotropy is for 0 K, and includes the dipolar energy. We haven't tested the orbital moments against measurements.", "An element's sites are numbered as they come in the structure.", "The remaining notes are on the crystal's structure and ground state.", "r²SCAN puts the magnetic metals Cr, Fe and Co too low in energy beside many of their compounds, so one that has been made can seem unstable, most of all where that element is among its competing phases.", "The magnetic orders were compared without spin–orbit coupling, which is strong on Ta, and can change which is lowest.", "r²SCAN can give a metal moments that are too large, or that the real one lacks, and can choose the wrong order."], "values": {"anisotropy_constant_MJ_per_m3": 1.6, "anisotropy_energy_meV_per_magnetic_atom": 0.2, "easy_axis": "c", "direction_is_clear_of_the_k_point_error": true, "anisotropy_field_T": 3.6, "magnetic_hardness_parameter": 1.28, "bound_on_the_energy_product_kJ_per_m3": 245, "spin_magnetisation_T": 1.11, "orbital_moments_μB": {"spins along c": {"Ta1": -0.033, "Ta2": -0.001, "Ta3": -0.035, "Fe1": 0.076, "Fe2": 0.07, "Fe3": 0.051, "Fe4": 0.054}, "spins along a": {"Ta1": -0.023, "Ta2": -0.009, "Ta3": -0.041, "Fe1": 0.048, "Fe2": 0.057, "Fe3": 0.061, "Fe4": 0.063}}}, "structure": {"cell": {"a": 4.852, "c": 7.904}, "sites": [["Mg", "1a", 0, 0, 0], ["Ta", "1a", 0, 0, 0.3749], ["Ta", "1b", "1/3", "2/3", 0.499], ["Ta", "1b", "1/3", "2/3", 0.8784], ["Fe", "1c", "2/3", "1/3", 0.4385], ["Fe", "1c", "2/3", "1/3", 0.9388], ["Fe", "3d", 0.4987, 0.5013, 0.1897], ["Fe", "3d", 0.8359, 0.1641, 0.6863]], "relaxed_in": "r²SCAN", "starting_structure": "a calculated one, made by putting other elements into a structure from the Materials Project or the Crystallography Open Database and relaxing it with the learned potential PET-OMat"}, "ground_state": {"method": "r²SCAN", "program": "dft", "energy_above_hull_meV_per_atom": 41, "magnetic_order": "ferrimagnetic"}, "notes_on_the_results": {"notes": ["Spin–orbit coupling is added to the collinear state by second variation. In r²SCAN the spin moments within atomic spheres are Mg −0.13, Ta1 −0.57, Ta2 −0.44, Ta3 −0.76, Fe1 2.49, Fe2 2.45, Fe3 2.34, Fe4 2.37 μB. The magnetic atoms are taken to be those of Fe1, Fe2, Fe3 and Fe4.", "The easy axis is c. Spins at right angles to it, along a, cost 0.201 meV per magnetic atom more, so K = 1.60 MJ/m³, to within about 0.10 from the k-points and how they are summed.", "In meV per magnetic atom, the energy along a less that along c is made of +0.181 from spin–orbit coupling in second variation with smearing, +0.017 from removing the smearing and +0.002 from the dipolar fields between the atoms (without a sample's shape). Half the change in each element's spin–orbit energy is Mg −0.001, Ta +0.121, Fe +0.028. That splits what two elements cause together equally between them, and would add up to the first part if second order were exact.", "Orbital moments are means over a site's atoms, projected on orthogonalised (Löwdin) atomic orbitals, in second variation, and positive where parallel to the atom's spin.", "The dipolar part is summed over the spin density of the run without spin–orbit coupling. It leaves out each atom's field on itself, taking an atom to be all the points that lie nearest to it. With touching spheres as the atoms, it would be +0.003 meV per magnetic atom, in place of +0.002.", "In its projected form, r²SCAN sees the spin density only along the direction that is being tested, so a tilt of the spins away from that direction has no exchange field. Symmetry lets the spins cant when they lie along some of these directions. The projected form leaves out the energy of that canting, which can exceed the whole anisotropy, and reverse its sign.", "The finest k-mesh has 2,304 points. The directions' energies are summed on it by tetrahedra, which have no smearing but converge more slowly with the k-mesh. The density, the spin and orbital moments and the elements' shares have a Gaussian smearing of 0.1 eV. The PAW data and the cutoff, of 561 eV, are the defaults of the DFT code."]}, "run_times": {"this_property": ["r²SCAN single point (12 atoms, 288 k-points, spin-polarised): 47 s on 4 vCPUs (Intel Xeon).", "NumPy and SciPy, dipolar sum over the spin density: 7 s on 4 vCPUs (Intel Xeon).", "r²SCAN single point with force-theorem magnetic anisotropy, continued from the converged state (12 atoms, 288 k-points, 2,304-point k-mesh for the non-self-consistent bands, spin-polarised): 9.7 min on 4 vCPUs (Intel Xeon).", "Together these used 42 vCPU-minutes."]}}